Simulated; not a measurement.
{"material": "amorphous Hf₀.₆Ti₀.₄O₁.₄₅N₀.₃₆ on monolayer MoS₂", "family": "amorphous insulators on monolayer channels", "design": {"channel": "MoS2", "host": "Hf", "guest": "Ti", "share": 0.4, "nitrogen": 0.2}, "what": "one periodic stack of amorphous Hf₀.₆Ti₀.₄O₁.₄₅N₀.₃₆ and monolayer MoS₂, with two interfaces", "formula": "Hf24Mo12Ti16H8N16O60S24", "method": "A stack is periodic, with one perfect trigonal prismatic sheet of 12 formula units between the two faces of a film of the insulator. The film was melted and quenched alone by the learned potential PET-MAD, with every mass set to 25 u, and four hydrogens on each face, which extra anions balance (two H₂O in an oxide). Restraints kept it within 21 Å, the anions apart, and each hydrogen on an anion near its face. That potential, with D3's dispersion, laid the sheet on the film and set the stack's height. Then r²SCAN+rVV10 relaxed its atoms for up to about eight steps at Γ, and r²SCAN at one other k-point lined up the sheet and the film's middle by the potentials at their atoms. The insulator's edges are medians over 6 cells of the glass alone, which PET-MAD quenched and r²SCAN relaxed. They are from PBE0 with 1/ε∞ of exact exchange, in one snapshot of PET-MAD's zero-point and 300 K vibrations. The sheet is cut from the 2H crystal, as r²SCAN+rVV10 relaxes that. Its edges are the free sheet's in HSE06, each moved as spin–orbit coupling moves r²SCAN's. The code is our DFT code, but for the crystal, the spin–orbit shifts and the glass's ε∞, which are VASP's.", "check_against_measurements": {"summary": "This method failed its check, against 20 barriers for holes by photoemission on MoS₂ and WS₂ of one or more layers. A change of insulator was 1.31 eV off (root mean square), where 0.5 was allowed and predicting no change gives 1.28. The values were 1.0 eV off, and the worst, one each of TiO₂ and ZnO, 2.5 eV. Three changes of channel on silica were 0.95 eV off, against 0.57. Six conduction edges by internal photoemission were from 0.4 eV too low to 1.4 eV too high. These figures are from before hydrogen was tethered to the anions in the melt. The channel's gap, which the barrier for electrons subtracts, is unchecked, as are the density, the permittivity and the bonds.", "properties": {}}, "caveats": ["The barriers rest on the dipoles of the film's faces, which the potential and the assumed amount of hydrogen set, and the standard errors leave that out. The potential feels no long-range field, and nothing keeps a film unpolarised. So a stack's barriers are for the film's middle, between faces whose own can differ by 2 eV. An insulator that is grown on a sheet may meet it quite differently, and its screening of the sheet's gap isn't included.", "A stack has a gap if r²SCAN gives it over 0.3 eV at its one k-point. The others are averaged in, and the mean is unsound if they are the majority.", "By our own rule, a cell is partly crystallised if its cations' strongest Bragg peak is over half a perfect crystal's. Glassy ones have 0.15 to 0.4 of it, and some lie between.", "The hybrid's gaps of these glasses can miss those of real films by about 2 eV either way. Silica's is 9.9 eV against a measured 8.9 (Afanas'ev and Stesmans, 2000).", "The quick quench leaves defects in some films, such as molecules of water, or silicon with under four anions."], "against_photoemission": "This very pair wasn't compared. In the check's Hf₀.₆₄Al₀.₃₆O₁.₈₂ on multilayer MoS₂, the barrier for holes is 0.34 eV below one group's measured value. In the check's HfO₂ on multilayer MoS₂, the barrier for holes is 0.19 eV above the median of 2 series of measurements (whose values span 0.2 eV). Nitrogen moves the valence edge, and this design may miss by another amount.", "this_stack": {"electron_barrier_ev": 1.228, "hole_barrier_ev": 0.707, "r2scan_gap_at_one_k_point_ev": 1.644}, "mean_of_all_stacks": {"electron_barrier_ev": 1.142, "hole_barrier_ev": 0.796, "percent_with_a_gap": 100.0}, "partly_crystallised": false, "strongest_bragg_peak_of_the_cations": 0.238, "closest_pair_across_without_hydrogen": {"atoms": "S–O", "angstrom": 2.84}, "hydrogens_on_no_anion": 0, "oxygens_with_two_or_more_hydrogens": 1, "quench_ps": 14.7, "structure_from_learned_potential": {"lattice_angstrom": [[11.0, 0.0, 0.0], [-5.5, 9.526, 0.0], [0.0, 0.0, 24.816]], "sites_fractional": [["Mo", 0.1802, 0.6836, 0.0613], ["S", 0.8456, 0.3501, 0.9981], ["S", 0.8458, 0.3494, 0.1231], ["Mo", 0.3456, 0.0172, 0.0607], ["S", 0.0141, 0.6853, 0.9996], ["S", 0.0128, 0.6845, 0.1235], ["Mo", 0.1785, 0.1832, 0.0601], ["S", 0.8459, 0.8505, 0.998], ["S", 0.8466, 0.8516, 0.1233], ["Mo", 0.346, 0.5178, 0.0602], ["S", 0.0121, 0.1834, 0.9976], ["S", 0.0129, 0.184, 0.1227], ["Mo", 0.5133, 0.8505, 0.0609], ["S", 0.1795, 0.5177, 0.998], ["S", 0.1794, 0.5162, 0.1232], ["Mo", 0.5129, 0.3501, 0.0604], ["S", 0.179, 0.0167, 0.9977], ["S", 0.1779, 0.017, 0.1229], ["Mo", 0.6797, 0.6843, 0.0608], ["S", 0.3464, 0.3508, 0.9977], ["S", 0.3456, 0.3519, 0.1221], ["Mo", 0.8457, 0.0171, 0.0604], ["S", 0.5133, 0.6843, 0.9979], ["S", 0.5118, 0.6831, 0.1232], ["Mo", 0.6792, 0.1828, 0.0602], ["S", 0.346, 0.8501, 0.9984], ["S", 0.3466, 0.8517, 0.1237], ["Mo", 0.8459, 0.5166, 0.0611], ["S", 0.5123, 0.1832, 0.9978], ["S", 0.5142, 0.1839, 0.1227], ["Mo", 0.0123, 0.8516, 0.0607], ["S", 0.6802, 0.5175, 0.9982], ["S", 0.679, 0.5168, 0.1234], ["Mo", 0.0128, 0.35, 0.0603], ["S", 0.6789, 0.0163, 0.9979], ["S", 0.68, 0.018, 0.1233], ["Ti", 0.9696, 0.2939, 0.4279], ["O", 0.8231, 0.7584, 0.6896], ["O", 0.0507, 0.6372, 0.3055], ["Ti", 0.6986, 0.6022, 0.7347], ["O", 0.5885, 0.0389, 0.2628], ["Ti", 0.5227, 0.3549, 0.3519], ["Hf", 0.9989, 0.648, 0.4654], ["Ti", 0.0692, 0.8094, 0.3181], ["O", 0.4224, 0.4676, 0.5124], ["O", 0.4731, 0.1678, 0.3262], ["O", 0.3722, 0.1252, 0.6661], ["Hf", 0.9846, 0.0316, 0.4494], ["O", 0.7834, 0.2655, 0.5161], ["Hf", 0.4664, 0.7513, 0.7052], ["O", 0.8132, 0.3442, 0.3146], ["O", 0.7475, 0.0187, 0.3321], ["O", 0.8322, 0.1251, 0.6209], ["O", 0.9507, 0.1167, 0.2473], ["O", 0.2008, 0.9307, 0.2714], ["O", 0.2793, 0.6894, 0.3804], ["O", 0.1892, 0.4423, 0.3202], ["O", 0.1007, 0.7366, 0.8122], ["Hf", 0.6147, 0.1963, 0.4627], ["O", 0.7223, 0.1944, 0.7162], ["N", 0.1458, 0.737, 0.6077], ["O", 0.458, 0.0692, 0.7971], ["Ti", 0.4509, 0.5895, 0.5773], ["Hf", 0.1468, 0.5617, 0.5848], ["N", 0.3377, 0.0011, 0.5679], ["N", 0.9886, 0.2077, 0.4893], ["O", 0.4106, 0.0263, 0.4576], ["O", 0.3607, 0.7823, 0.7631], ["N", 0.8027, 0.5668, 0.5044], ["Hf", 0.4199, 0.8928, 0.5217], ["O", 0.7222, 0.0406, 0.8253], ["O", 0.3489, 0.1825, 0.2163], ["O", 0.1586, 0.1212, 0.3221], ["O", 0.1844, 0.8968, 0.3774], ["O", 0.1656, 0.3769, 0.5742], ["Hf", 0.4503, 0.2321, 0.592], ["O", 0.5377, 0.6243, 0.7345], ["O", 0.0092, 0.5183, 0.5267], ["Hf", 0.6607, 0.9194, 0.4143], ["N", 0.2432, 0.2945, 0.6883], ["O", 0.9869, 0.0634, 0.5803], ["Ti", 0.5598, 0.4547, 0.4654], ["O", 0.2214, 0.0331, 0.7619], ["O", 0.4333, 0.9055, 0.6669], ["N", 0.5717, 0.3119, 0.5203], ["Hf", 0.9761, 0.7155, 0.6549], ["N", 0.3352, 0.6617, 0.541], ["O", 0.4757, 0.7724, 0.4521], ["O", 0.6883, 0.5194, 0.3282], ["O", 0.155, 0.8015, 0.7071], ["O", 0.6179, 0.0154, 0.4827], ["Hf", 0.7804, 0.7458, 0.5166], ["O", 0.9079, 0.8048, 0.5896], ["Hf", 0.6694, 0.165, 0.7935], ["Ti", 0.8272, 0.467, 0.3652], ["O", 0.77, 0.1729, 0.4109], ["Ti", 0.2423, 0.8577, 0.7704], ["O", 0.6757, 0.8215, 0.2369], ["Hf", 0.6288, 0.0598, 0.6472], ["Ti", 0.3094, 0.1219, 0.2845], ["O", 0.0101, 0.3999, 0.6502], ["O", 0.6338, 0.7212, 0.5738], ["O", 0.5114, 0.9571, 0.3717], ["O", 0.8486, 0.5223, 0.6138], ["Ti", 0.4221, 0.4526, 0.6812], ["Ti", 0.2057, 0.103, 0.6995], ["O", 0.2011, 0.4304, 0.4415], ["N", 0.6605, 0.6444, 0.4447], ["N", 0.8864, 0.5563, 0.7204], ["O", 0.9474, 0.5416, 0.8895], ["N", 0.2248, 0.7593, 0.47], ["N", 0.4166, 0.366, 0.4093], ["Ti", 0.3249, 0.8816, 0.4064], ["N", 0.0233, 0.1853, 0.3856], ["N", 0.3488, 0.7265, 0.2662], ["O", 0.9988, 0.849, 0.4892], ["O", 0.8508, 0.9085, 0.3908], ["Hf", 0.216, 0.3056, 0.5077], ["Hf", 0.8467, 0.9234, 0.6432], ["O", 0.6658, 0.9021, 0.6807], ["Ti", 0.2081, 0.6138, 0.3146], ["Hf", 0.941, 0.0357, 0.3175], ["O", 0.176, 0.1121, 0.4831], ["O", 0.1209, 0.9537, 0.6424], ["O", 0.9626, 0.4722, 0.4172], ["Hf", 0.8256, 0.3859, 0.6734], ["O", 0.9132, 0.6685, 0.3915], ["O", 0.6531, 0.2541, 0.6214], ["O", 0.5915, 0.9696, 0.5757], ["Hf", 0.9066, 0.5664, 0.8033], ["Hf", 0.2365, 0.321, 0.3606], ["O", 0.9964, 0.0678, 0.6883], ["N", 0.3763, 0.5933, 0.6486], ["O", 0.7913, 0.3557, 0.8159], ["Hf", 0.7418, 0.6997, 0.3686], ["Ti", 0.298, 0.6328, 0.459], ["O", 0.7615, 0.6176, 0.8039], ["Hf", 0.1217, 0.9835, 0.5559], ["Hf", 0.0672, 0.2461, 0.638], ["Hf", 0.7989, 0.0889, 0.5349], ["N", 0.6588, 0.3467, 0.4046], ["Ti", 0.2785, 0.9113, 0.6374], ["Hf", 0.5591, 0.8529, 0.2868], ["O", 0.2568, 0.1983, 0.5737], ["O", 0.9156, 0.8331, 0.3064], ["O", 0.4754, 0.4319, 0.6125], ["Hf", 0.6563, 0.148, 0.3288], ["Ti", 0.7791, 0.4235, 0.5465], ["O", 0.3822, 0.334, 0.3039], ["O", 0.5847, 0.4312, 0.708], ["N", 0.7931, 0.9303, 0.4888], ["O", 0.5932, 0.7553, 0.3526], ["H", 0.8767, 0.1071, 0.224], ["H", 0.3848, 0.2816, 0.2111], ["H", 0.3179, 0.7549, 0.232], ["H", 0.7024, 0.7554, 0.2251], ["H", 0.8883, 0.4576, 0.9103], ["H", 0.999, 0.616, 0.9157], ["H", 0.4061, 0.1174, 0.7891], ["H", 0.784, 0.0138, 0.8416]]}, "structure_after_r2scan": {"lattice_angstrom": [[11.0, 0.0, 0.0], [-5.5, 9.526, 0.0], [0.0, 0.0, 24.816]], "sites_fractional": [["Mo", 0.1966, 0.6993, 0.0611], ["S", 0.8619, 0.3649, 0.9982], ["S", 0.8628, 0.3653, 0.1237], ["Mo", 0.3623, 0.0324, 0.0608], ["S", 0.0303, 0.6996, 0.9985], ["S", 0.0294, 0.6997, 0.1238], ["Mo", 0.1959, 0.1986, 0.0602], ["S", 0.8621, 0.8661, 0.9976], ["S", 0.8629, 0.8658, 0.1236], ["Mo", 0.3626, 0.5331, 0.0597], ["S", 0.0291, 0.199, 0.9975], ["S", 0.0305, 0.1998, 0.1233], ["Mo", 0.5296, 0.8658, 0.061], ["S", 0.1956, 0.5332, 0.9974], ["S", 0.1966, 0.5322, 0.1236], ["Mo", 0.5298, 0.3657, 0.0604], ["S", 0.1962, 0.0323, 0.9973], ["S", 0.1941, 0.0312, 0.1231], ["Mo", 0.6957, 0.6991, 0.0606], ["S", 0.3631, 0.3656, 0.9972], ["S", 0.3627, 0.3673, 0.1223], ["Mo", 0.8628, 0.0327, 0.0608], ["S", 0.53, 0.7002, 0.9974], ["S", 0.528, 0.6977, 0.1233], ["Mo", 0.6955, 0.1983, 0.0607], ["S", 0.363, 0.8658, 0.9981], ["S", 0.363, 0.8662, 0.1241], ["Mo", 0.8625, 0.5324, 0.0609], ["S", 0.529, 0.1984, 0.9977], ["S", 0.5298, 0.1991, 0.1235], ["Mo", 0.0291, 0.8662, 0.0602], ["S", 0.6965, 0.5327, 0.9977], ["S", 0.6958, 0.5324, 0.1237], ["Mo", 0.0299, 0.366, 0.0605], ["S", 0.6958, 0.0319, 0.9979], ["S", 0.6964, 0.0326, 0.124], ["Ti", 0.9632, 0.2864, 0.4277], ["O", 0.8175, 0.7557, 0.69], ["O", 0.0469, 0.6334, 0.305], ["Ti", 0.6956, 0.5996, 0.7349], ["O", 0.5877, 0.0352, 0.263], ["Ti", 0.5202, 0.3478, 0.3514], ["Hf", 0.9929, 0.643, 0.4645], ["Ti", 0.0671, 0.8079, 0.316], ["O", 0.4133, 0.4636, 0.5126], ["O", 0.4681, 0.1621, 0.3227], ["O", 0.3654, 0.1208, 0.6665], ["Hf", 0.9804, 0.0252, 0.4496], ["O", 0.7748, 0.2592, 0.5155], ["Hf", 0.4626, 0.748, 0.707], ["O", 0.82, 0.3355, 0.3144], ["O", 0.7424, 0.0123, 0.3325], ["O", 0.8252, 0.1195, 0.6205], ["O", 0.9441, 0.1122, 0.2477], ["O", 0.1999, 0.9279, 0.2693], ["O", 0.2727, 0.6845, 0.3809], ["O", 0.1882, 0.4389, 0.3205], ["O", 0.0929, 0.7341, 0.8119], ["Hf", 0.6059, 0.1884, 0.4625], ["O", 0.7127, 0.19, 0.7161], ["N", 0.1387, 0.7342, 0.6072], ["O", 0.4484, 0.0617, 0.7966], ["Ti", 0.4434, 0.5869, 0.5779], ["Hf", 0.136, 0.5565, 0.5845], ["N", 0.3318, 0.9982, 0.5689], ["N", 0.9839, 0.2023, 0.4895], ["O", 0.4018, 0.0193, 0.4584], ["O", 0.352, 0.7744, 0.7643], ["N", 0.7951, 0.5595, 0.5033], ["Hf", 0.4103, 0.8869, 0.5225], ["O", 0.7109, 0.0294, 0.8201], ["O", 0.3465, 0.1882, 0.2147], ["O", 0.1542, 0.1159, 0.3216], ["O", 0.178, 0.8927, 0.3766], ["O", 0.1604, 0.3746, 0.5757], ["Hf", 0.4432, 0.2276, 0.5921], ["O", 0.5337, 0.6214, 0.7352], ["O", 0.9992, 0.5112, 0.5268], ["Hf", 0.6558, 0.9136, 0.4144], ["N", 0.2381, 0.293, 0.6889], ["O", 0.9812, 0.0593, 0.5807], ["Ti", 0.5468, 0.4507, 0.4674], ["O", 0.2154, 0.0303, 0.762], ["O", 0.4272, 0.9025, 0.6692], ["N", 0.5629, 0.307, 0.5191], ["Hf", 0.9699, 0.7122, 0.6552], ["N", 0.3265, 0.6559, 0.5412], ["O", 0.4721, 0.7627, 0.4515], ["O", 0.6857, 0.5117, 0.3285], ["O", 0.1498, 0.798, 0.7069], ["O", 0.6082, 0.0072, 0.4835], ["Hf", 0.7744, 0.7413, 0.5168], ["O", 0.9021, 0.8014, 0.59], ["Hf", 0.6602, 0.1603, 0.793], ["Ti", 0.8261, 0.4592, 0.3627], ["O", 0.7671, 0.1587, 0.4131], ["Ti", 0.2368, 0.8529, 0.7709], ["O", 0.6727, 0.8168, 0.2339], ["Hf", 0.6215, 0.0533, 0.6473], ["Ti", 0.3048, 0.1199, 0.2827], ["O", 0.9996, 0.394, 0.6509], ["O", 0.6272, 0.7158, 0.5734], ["O", 0.507, 0.9538, 0.3731], ["O", 0.8415, 0.5186, 0.6141], ["Ti", 0.418, 0.4502, 0.6813], ["Ti", 0.1997, 0.1, 0.6997], ["O", 0.1995, 0.4234, 0.4412], ["N", 0.6552, 0.641, 0.4452], ["N", 0.8796, 0.5538, 0.7207], ["O", 0.9597, 0.5379, 0.8875], ["N", 0.219, 0.7532, 0.4697], ["N", 0.417, 0.3609, 0.4098], ["Ti", 0.3177, 0.8764, 0.4062], ["N", 0.0197, 0.1788, 0.3856], ["N", 0.3454, 0.726, 0.2677], ["O", 0.9931, 0.8424, 0.4898], ["O", 0.8477, 0.9018, 0.3905], ["Hf", 0.2062, 0.2985, 0.5096], ["Hf", 0.842, 0.9209, 0.6434], ["O", 0.6604, 0.8984, 0.6811], ["Ti", 0.2028, 0.609, 0.3147], ["Hf", 0.9362, 0.0302, 0.3177], ["O", 0.1707, 0.1074, 0.4843], ["O", 0.1144, 0.949, 0.6432], ["O", 0.9584, 0.4657, 0.4167], ["Hf", 0.8145, 0.3818, 0.6738], ["O", 0.9074, 0.6611, 0.3917], ["O", 0.6439, 0.2486, 0.6208], ["O", 0.5828, 0.9624, 0.5764], ["Hf", 0.8994, 0.5607, 0.8032], ["Hf", 0.233, 0.3164, 0.3615], ["O", 0.992, 0.0656, 0.6886], ["N", 0.3735, 0.5923, 0.6495], ["O", 0.7824, 0.3498, 0.816], ["Hf", 0.7368, 0.6922, 0.3699], ["Ti", 0.2953, 0.6265, 0.4578], ["O", 0.7545, 0.6109, 0.8046], ["Hf", 0.1158, 0.9774, 0.5568], ["Hf", 0.0595, 0.2429, 0.6386], ["Hf", 0.7914, 0.0838, 0.5345], ["N", 0.6571, 0.3251, 0.3985], ["Ti", 0.2724, 0.9074, 0.6389], ["Hf", 0.5601, 0.8498, 0.2857], ["O", 0.2483, 0.1928, 0.575], ["O", 0.912, 0.8284, 0.3051], ["O", 0.4676, 0.4275, 0.6124], ["Hf", 0.6534, 0.1436, 0.3297], ["Ti", 0.7722, 0.4186, 0.5464], ["O", 0.3784, 0.33, 0.3046], ["O", 0.5825, 0.4293, 0.7065], ["N", 0.7884, 0.9258, 0.4884], ["O", 0.5912, 0.7507, 0.351], ["H", 0.8716, 0.1119, 0.2261], ["H", 0.382, 0.2882, 0.2139], ["H", 0.3124, 0.7714, 0.2396], ["H", 0.7279, 0.7719, 0.2305], ["H", 0.9068, 0.4581, 0.9112], ["H", 0.0222, 0.6171, 0.9099], ["H", 0.393, 0.1072, 0.7897], ["H", 0.7811, 0.0094, 0.8329]]}, "definitions": "The barrier for holes is the channel's valence edge less the insulator's, and that for electrons is the insulator's conduction edge less the channel's. By our own rule, the glass's valence edge passes over one filled level for every 20 anions, which in oxides usually puts it 0.2 to 0.7 eV under the highest, and with nitrogen can put it further. Its conduction edge passes over up to as many empty levels that are spread over fewer than ten atoms.", "run_times": ["r²SCAN and HSE06 on the channel in our DFT code, 2 runs (3 to 12 atoms): 8 to 30 s each on 16 vCPUs (AMD EPYC, Intel Xeon).", "melt, quench and vibrations of the glass with PET-MAD, 6 runs (104 atoms): 2,170 to 2,314 s each on 4 vCPUs (AMD EPYC).", "r²SCAN relaxation of the glass in our DFT code, 6 runs (104 atoms): 270 to 651 s each on 16 vCPUs (AMD EPYC, Intel Xeon).", "levels of the glass in our DFT code, once with HSE06 and twice with dielectric-dependent PBE0, 6 runs (104 atoms): 491 to 787 s each on 16 vCPUs (AMD EPYC).", "melt and quench of the film with PET-MAD, 16 runs (124 atoms): 1,857 to 2,975 s each on 4 vCPUs (AMD EPYC).", "relaxation of the sheet on the film with PET-MAD and D3, 16 runs (160 atoms): 439 to 855 s each on 4 vCPUs (AMD EPYC).", "r²SCAN+rVV10 relaxation of the stack in our DFT code, 16 runs (160 atoms): 104 to 198 s each on 16 vCPUs (AMD EPYC, Intel Xeon)."]}